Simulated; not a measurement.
{"formula": "Sr4Bi2O", "space_group": "I4/mmm", "property": "barrier to an ion's migration", "of": {"ion": "Sr", "charge": 2, "mechanism": "vacancy", "path": "the easiest that leads in all three directions"}, "method": {"name": "r²SCAN+rVV10 in a supercell, on paths from nudged elastic bands in the learned potential PET-MAD", "program": "The DFT code, with UPET 0.3.1 and ASE 3.30 for the paths", "known_error": "For doubly charged ions in crystals without moments we have compared only four barriers with measurements, which plain r²SCAN missed by 0.1 to 0.3 eV, three of them too low."}, "notes": ["The barrier is the least energy, above the lowest form of one isolated vacancy, at which the hops that were found join into one network in three directions. The energy to make the vacancy, its binding to other defects, and zero-point motion are left out.", "The supercell has 63 atoms and repeats every 13.7 Å, with the crystal's lattice held. The vacancy is made by removing Sr²⁺, against a uniform background charge, so no polaron goes with it.", "The potential's own figures and the size corrections come from structures that the learned potential PET-MAD relaxed and DFT didn't. The potential was trained on r²SCAN, and has no notion of charge.", "Each energy has its own size correction, for the strain between the defect and its periodic copies, which the potential finds in a cell of 252 atoms. By a sum over point charges, the charge's interaction with its copies makes the barrier too high by about 0.4 eV divided by the static permittivity, which wasn't calculated.", "An element's sites are numbered in the order in which the structure lists them.", "The search follows a limited number of forms and hops, and can miss a lower path.", "Fixed settings of the search for hops, unless a run says otherwise: BFGS relaxes the defect's forms to 0.015 eV/Å or for 150 steps, whichever comes first. Each hop is first relaxed halfway along, in up to 5 of the roomiest ways past the atoms in between. Only hops that may bear on a barrier, and a few more, get a band, by one of those ways. Another way gets one only if its middle lies below that band's top, so a lower way can be missed. A band starts with 5 to 9 images between its ends, and has springs of 1 eV/Å² and the improved tangent. FIRE moves it to 0.3 eV/Å or for 25 steps, and then, with its top image climbing and looser limits for the others, to 0.04 eV/Å or for 80 steps. A band that passes a resting place is split there. A top image that hasn't settled is then moved on its own, by BFGS. A hop is given up if its ends relax to other places, if over 0.12 eV/Å is left on its top image, or if an atom jumps over 2.2 Å between images. In a larger cell BFGS relaxes each form and saddle to 0.01 eV/Å or for 110 steps, with a saddle kept from moving along its unstable mode, or along its band if none is found. It counts as lost there if its fastest atom's distance to one of its 4 nearest neighbours changes by over 0.3 Å. Any band still running 120 minutes into the search is stopped, and so is any relaxation at 180 minutes.", "Fixed settings of the denser bands in PET-MAD: up to 12 hops that still have no saddle, and may decide the easiest path or the barrier that was asked for, get such bands from two starts, and keep the lower. Those have 7 to 35 images between their ends, whatever number the run has set, and springs of 5 eV/Å². FIRE moves them whole for up to 250 steps, and only then do their top images climb, by BFGS. They are given up 220 minutes into the search, and in this potential the search's other two limits on time are 180 minutes longer than usual.", "Fixed settings of DFT's correction of a hop: it takes up to 10 quasi-Newton steps, which start from the potential's force constants and move no atom over 0.2 Å. They end once the next is predicted to change the energy by under 0.02 eV, or 0.06 after the last that is allowed, and that change is added. A saddle whose first forces reach 0.15 eV/Å (rms) is also tested by a step off it, if any step is left.", "The values leave out spin–orbit coupling.", "The remaining notes are on the crystal's structure and ground state.", "Without spin–orbit coupling, the gap in r²SCAN+rVV10 of a compound of Pb, Bi or Po can be far wider than the real one, as it is in PbTe and Bi₂Te₃.", "With spin–orbit coupling a gap in r²SCAN+rVV10 is usually too narrow, so it needn't be nearer the real one than the gap without."], "structure": {"cell": {"a": 5, "c": 17.445}, "sites": [["Sr", "4c", 0, 0.5, 0], ["Sr", "4e", 0, 0, 0.1668], ["Bi", "4e", 0, 0, 0.361], ["O", "2a", 0, 0, 0]], "relaxed_in": "r²SCAN+rVV10", "starting_structure": "a calculated one from the Open Quantum Materials Database"}, "values": {"barrier_in_all_three_directions_eV": 1.36, "hops_calculated_in_DFT": [{"between": "Sr2 and Sr2", "length_Å": 4.57, "saddle_above_the_lowest_form_eV": 1.26}, {"between": "Sr1 and Sr2", "length_Å": 3.84, "direction": "in the bc plane", "saddle_above_the_lowest_form_eV": 1.36}], "neighbours_of_the_moving_ion": {"at_the_limiting_saddle": "1 O at 2.34 Å and 2 Bi at 3.18 Å", "nearest_other_atom_there": "Sr at 3.37 Å", "nearest_O_there_had_they_not_moved": "2.13 Å", "nearest_O_when_it_is_on_its_lattice_site": "1 at 2.91 Å"}, "size_correction_in_the_barrier_eV": -0.02, "by_the_learned_potential_alone": {"barrier_in_all_three_directions_eV": 1.41, "energies_along_the_limiting_hop_without_size_correction_eV": [0.01, 0.06, 0.27, 0.75, 1.2, 1.43, 1.13, 0.66, 0.55], "limiting_hop_bows_by_Å": 0.2}}, "ground_state": {"method": "r²SCAN+rVV10", "program": "dft", "energy_above_hull_meV_per_atom": 0, "magnetic_order": "none"}, "notes_on_the_results": {"notes": ["As the potential relaxes it, without DFT, the vacancy is lowest at Sr1. It is 0.46 eV higher at Sr2.", "For the vacancy, DFT's energy is that of a structure which the potential relaxed and DFT didn't, since DFT's forces on it were already small.", "On the potential's vacancy and saddle, r²SCAN+rVV10 found forces of 0.04 eV/Å (rms). Relaxing the saddle in r²SCAN+rVV10 moved atoms by up to 0.06 Å. That took 1 step for the saddle.", "Of 7 candidate hops, the potential has a finished band for 5. The search dropped 1 of the 7 beforehand, for lying over about 5 eV halfway or for sliding to another resting place. With no correction for the cell's size, it has the limiting hop's top at 1.43 eV. The lowest hops that this calculation left to the potential are one from Sr1 to Sr1, of 3.54 Å along ⟨110⟩, with its top at 0.93 eV; one from Sr2 to Sr2, of 5.00 Å along a, at 1.88 eV. Those with no finished band include one from Sr1 to Sr1, of 5.00 Å along a, whose roughly relaxed middle lies at 3.14 eV.", "The easiest path, which crosses the crystal in the ab plane, takes 0.91 eV, by a calculation that rests partly on structures which only the potential relaxed.", "In the supercell the potential has 0.93 eV for the saddle that limits its own easiest path, and on the same structures, with no atom moved, a second potential, PET-OMat, has 0.87 eV."]}, "run_times": {"this_property": ["The learned potential PET-MAD, relaxations and nudged elastic bands for a vacancy's hops, then single points of the smaller cell in PET-OMat (62 atoms, at least 5 paths, minima and saddles relaxed again with 251 atoms): 61 min on 16 vCPUs (AMD EPYC).", "The learned potential PET-MAD, finite-difference Hessian to precondition DFT's steps, 3 runs (62 atoms): 41 to 47 s each on 4 vCPUs (AMD EPYC), summing to 2.1 min.", "r²SCAN+rVV10 single point, 5 runs (62 atoms, 1 k-point, charged cell): 12 to 18 s each on 16 vCPUs (AMD EPYC), summing to 74 s.", "Together these used 17 vCPU-hours."]}}